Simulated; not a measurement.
{"formula": "SrLaMnTaO6", "space_group": "Pc", "property": "Bader charges", "method": {"name": "r²SCAN+U (U = 1.7 eV on Mn), with Bader's analysis of the density", "program": "our DFT code", "known_error": "In our tests on over 100 crystals, our DFT code's and VASP's mean charges of an element differed by 0.01 e in the median, and by about 0.3 e at most, in perchlorates, where our DFT code's match a calculation with all the electrons."}, "notes": ["A Bader charge is not an oxidation state: in a salt it's usually smaller, and in an alloy it also counts how the atoms share the space.", "Our own script averages the atoms' charges, and gives any maximum of the density on a bond between two like atoms of a non-metal or metalloid to those atoms.", "The values leave out spin–orbit coupling.", "The remaining notes are on the crystal's structure and ground state.", "In our tests on oxides of divalent Mn or Ni, the gap in r²SCAN with a U was mostly too narrow, by up to 1.8 eV.", "r²SCAN+U can choose the wrong magnetic order, or give one to a crystal that really has none."], "structure": {"cell": {"a": 5.681, "b": 5.791, "c": 9.863, "beta": 125.13}, "sites": [["Sr", "2a", 0, 0.2137, 0], ["La", "2a", 0.4795, 0.2973, 0.4973], ["Mn", "2a", 0.2414, 0.2455, 0.7498], ["Ta", "2a", 0.7424, 0.2467, 0.2502], ["O", "2a", 0.0751, 0.0564, 0.2978], ["O", "2a", 0.4303, 0.4508, 0.2131], ["O", "2a", 0.5089, 0.038, 0.7021], ["O", "2a", 0.5799, 0.2793, 0.0124], ["O", "2a", 0.8865, 0.2251, 0.4894], ["O", "2a", 0.9933, 0.48, 0.7975]], "relaxed_in": "r²SCAN+U (U = 1.7 eV on Mn)", "starting_structure": "a calculated one from the Materials Project"}, "values": {"mean_charges_e": {"Sr": 1.62, "La": 2.16, "Mn": 1.54, "Ta": 2.96, "O": -1.38}, "mean_basin_volumes_Å3": {"Sr": 16.0, "La": 18.1, "Mn": 9.6, "Ta": 8.9, "O": 13.4}}, "ground_state": {"method": "r²SCAN+U", "program": "our DFT code", "energy_above_hull_meV_per_atom": 0, "magnetic_order": "antiferromagnetic"}, "run_times": {"this_property": ["Our DFT code, r²SCAN+U single point with Bader charges (40 atoms, 96 k-points, spin-polarised): 3.9 min on 16 vCPUs (AMD EPYC)."]}}